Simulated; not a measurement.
{"material": "amorphous Zr₀.₉Sc₀.₁O₁.₁₉N₀.₅₁ on GaN", "family": "amorphous insulators on GaN and silicon carbide", "design": {"channel": "GaN", "host": "Zr", "guest": "Sc", "share": 0.1, "nitrogen": 0.3}, "what": "one cell of amorphous Zr₀.₉Sc₀.₁O₁.₁₉N₀.₅₁", "formula": "Sc4Zr35N20O46", "method": "Quenched from the melt with the learned potential PET-MAD, which also gave the vibrations, and relaxed with its cell in r²SCAN (our DFT code). The gap with vibrations is from one snapshot, so its difference from the gap at rest is noisy. A gap is at Γ. It passes over one filled level for every 20 anions, and up to as many empty ones that are spread over fewer than ten atoms. The optical permittivity is from r²SCAN in VASP.", "check_against_measurements": {"summary": "Barriers for holes were compared with 18 photoemission values from three groups, mostly of simple oxides on GaN. A change of insulator within one group's values was 0.63 eV off, against 1.03 eV for predicting no change, but among the metal oxides alone it was hardly better than predicting no change. Barriers for electrons failed the same check (1.6 eV off, no better than no change), and oxynitrides, the interface's own dipole and the other properties are unchecked.", "properties": {"barrier for holes": {"bar": "missed, with an error in a change of 0.63 eV, where 0.5 was allowed and predicting no change gives 1.03", "least_change_taken_as_resolved": "0.65 eV"}}, "failed": {"barrier for electrons": "an error in a change of 1.63 eV, against a bar of 0.50 and 1.60 for predicting no change"}}, "known_limit": "Against 12 measured cases on GaN and SiC, ten of this method's conduction edges were within about 0.8 eV, as often high as low. MgO's was about 3 eV too low, and that of an oxide of Al and Ti 1.5 eV too high. So a change in the barrier for electrons between insulators was no better than predicting none.", "caveats": ["By our own rule, a cell is partly crystallised if its cations' strongest Bragg peak is over half a perfect crystal's. Glassy ones have 0.15 to 0.4 of it, and some lie between.", "The hybrid's gaps of these glasses can miss those of real films by about 2 eV either way. Silica's is 9.9 eV against a measured 8.9 (Afanas'ev and Stesmans, 2000), and MgO's barriers on GaN are 2.3 eV for holes and 0.1 for electrons, against a measured 1.2 and 2.8 (Supardan and colleagues, 2019)."], "quench_ps": 13.8, "partly_crystallised": false, "density_g_cm3": 5.163, "optical_permittivity_zz": 5.375, "gap_ev": {"r2scan": 3.173, "hse06": 3.996, "dielectric_dependent_pbe0": 4.233, "dielectric_dependent_pbe0_with_vibrations": 4.013}, "cations": {"Sc": {"anions_around": 5.75, "median_bond_angstrom": 2.167}, "Zr": {"anions_around": 6.2, "median_bond_angstrom": 2.16}}, "largest_force_left_ev_angstrom": 0.038, "structure_from_learned_potential": {"lattice_angstrom": [[11.28, 0.0, 0.0], [0.0, 11.28, 0.0], [0.0, 0.0, 11.28]], "sites_fractional": [["O", 0.3762, 0.1199, 0.3574], ["Zr", 0.2387, 0.1511, 0.6861], ["Zr", 0.6589, 0.6508, 0.2719], ["Zr", 0.7254, 0.4735, 0.4833], ["Zr", 0.2069, 0.7982, 0.48], ["N", 0.4901, 0.9701, 0.9143], ["N", 0.3817, 0.5538, 0.6744], ["Zr", 0.7303, 0.373, 0.2238], ["O", 0.3242, 0.5958, 0.9613], ["O", 0.7183, 0.9901, 0.0763], ["Zr", 0.8513, 0.8905, 0.9981], ["N", 0.9373, 0.1094, 0.0879], ["O", 0.7874, 0.1986, 0.2699], ["Zr", 0.549, 0.9244, 0.0898], ["O", 0.0631, 0.0803, 0.6255], ["O", 0.5735, 0.7606, 0.0071], ["O", 0.8054, 0.9585, 0.4825], ["O", 0.4145, 0.3145, 0.2405], ["O", 0.7358, 0.1074, 0.865], ["Zr", 0.1338, 0.5233, 0.3687], ["N", 0.0665, 0.4344, 0.5193], ["O", 0.0648, 0.6696, 0.4813], ["Zr", 0.1081, 0.0563, 0.4424], ["O", 0.1234, 0.2912, 0.7127], ["O", 0.2079, 0.2134, 0.5059], ["N", 0.2076, 0.0302, 0.8138], ["O", 0.7632, 0.7625, 0.3777], ["Zr", 0.9064, 0.7949, 0.487], ["O", 0.6357, 0.9557, 0.7082], ["N", 0.7845, 0.5228, 0.3119], ["O", 0.8773, 0.7406, 0.0859], ["Zr", 0.9808, 0.2187, 0.2311], ["Zr", 0.7591, 0.2869, 0.7511], ["Zr", 0.5719, 0.8152, 0.8239], ["N", 0.6005, 0.0738, 0.4232], ["O", 0.281, 0.3524, 0.0578], ["O", 0.3523, 0.3151, 0.7149], ["O", 0.7582, 0.834, 0.862], ["Zr", 0.7403, 0.599, 0.7369], ["O", 0.8152, 0.3215, 0.4795], ["Zr", 0.7784, 0.1753, 0.0262], ["O", 0.4198, 0.0984, 0.6667], ["O", 0.4584, 0.0868, 0.1436], ["N", 0.4905, 0.5882, 0.2012], ["N", 0.9598, 0.971, 0.8666], ["O", 0.5785, 0.2629, 0.7935], ["Zr", 0.9078, 0.5666, 0.1255], ["Sc", 0.4378, 0.2818, 0.062], ["O", 0.3989, 0.7836, 0.7965], ["Zr", 0.7747, 0.14, 0.4572], ["Zr", 0.2453, 0.424, 0.6194], ["Zr", 0.498, 0.426, 0.7684], ["N", 0.1493, 0.1256, 0.2744], ["O", 0.6252, 0.2611, 0.1107], ["Zr", 0.989, 0.2715, 0.5841], ["Zr", 0.3828, 0.7381, 0.2497], ["O", 0.2494, 0.9755, 0.536], ["Zr", 0.2597, 0.2738, 0.3391], ["O", 0.5921, 0.5962, 0.8463], ["O", 0.1147, 0.3651, 0.2687], ["Zr", 0.0109, 0.4024, 0.8548], ["Zr", 0.2646, 0.6553, 0.7939], ["O", 0.705, 0.5386, 0.0982], ["N", 0.1378, 0.5247, 0.7518], ["N", 0.2083, 0.0188, 0.0491], ["Zr", 0.2143, 0.5086, 0.0708], ["Zr", 0.0764, 0.096, 0.9576], ["O", 0.6044, 0.3497, 0.3619], ["N", 0.8193, 0.1521, 0.6404], ["Sc", 0.5545, 0.0873, 0.7925], ["O", 0.4948, 0.4146, 0.9555], ["O", 0.9628, 0.1626, 0.4151], ["Zr", 0.8174, 0.9786, 0.7238], ["Zr", 0.9987, 0.5605, 0.6352], ["Zr", 0.636, 0.8899, 0.4135], ["Sc", 0.5383, 0.1818, 0.2875], ["Zr", 0.4803, 0.6752, 0.5627], ["Zr", 0.5424, 0.5771, 0.022], ["N", 0.484, 0.8565, 0.507], ["N", 0.6595, 0.446, 0.6705], ["N", 0.9285, 0.8399, 0.6567], ["O", 0.1712, 0.7977, 0.8791], ["Zr", 0.4274, 0.0256, 0.5081], ["O", 0.8278, 0.6105, 0.5653], ["N", 0.5581, 0.8275, 0.2565], ["Zr", 0.0858, 0.9001, 0.7452], ["N", 0.5744, 0.5882, 0.4348], ["N", 0.2968, 0.4324, 0.4308], ["O", 0.0833, 0.2688, 0.9401], ["O", 0.8355, 0.3144, 0.9147], ["Sc", 0.4566, 0.4685, 0.3431], ["O", 0.3663, 0.8529, 0.1057], ["O", 0.2502, 0.5986, 0.22], ["O", 0.0495, 0.8879, 0.4217], ["O", 0.1958, 0.7695, 0.6546], ["Zr", 0.2895, 0.0166, 0.2039], ["O", 0.0167, 0.5917, 0.2492], ["O", 0.8927, 0.3636, 0.1476], ["Zr", 0.305, 0.9168, 0.927], ["O", 0.2699, 0.8763, 0.3172], ["O", 0.043, 0.5152, 0.0089], ["O", 0.8999, 0.5848, 0.8067], ["O", 0.6248, 0.7245, 0.6631], ["O", 0.3296, 0.6789, 0.4279], ["N", 0.91, 0.3881, 0.698]]}, "structure_after_r2scan": {"lattice_angstrom": [[11.047, -0.426, 0.268], [-0.426, 11.568, 0.176], [0.268, 0.176, 11.071]], "sites_fractional": [["O", 0.3698, 0.1192, 0.3712], ["Zr", 0.2146, 0.1601, 0.7239], ["Zr", 0.6809, 0.6733, 0.2793], ["Zr", 0.7092, 0.4776, 0.494], ["Zr", 0.2184, 0.8074, 0.4804], ["N", 0.4841, 0.9639, 0.9155], ["N", 0.3808, 0.5524, 0.6818], ["Zr", 0.7421, 0.3756, 0.2279], ["O", 0.2961, 0.5843, 0.9664], ["O", 0.7253, 0.9846, 0.0802], ["Zr", 0.8051, 0.8565, 0.991], ["N", 0.952, 0.1394, 0.0919], ["O", 0.7832, 0.1958, 0.2678], ["Zr", 0.5421, 0.9224, 0.0964], ["O", 0.0125, 0.0553, 0.6594], ["O", 0.6169, 0.7871, 0.9949], ["O", 0.793, 0.9938, 0.5085], ["O", 0.4162, 0.3083, 0.2324], ["O", 0.7309, 0.1115, 0.8622], ["Zr", 0.1657, 0.5352, 0.3638], ["N", 0.0769, 0.4561, 0.516], ["O", 0.0687, 0.6757, 0.4538], ["Zr", 0.0798, 0.0585, 0.4765], ["O", 0.0962, 0.2926, 0.6879], ["O", 0.206, 0.1951, 0.5284], ["N", 0.1938, 0.9999, 0.8176], ["O", 0.7695, 0.805, 0.375], ["Zr", 0.9198, 0.7812, 0.4647], ["O", 0.613, 0.9774, 0.6912], ["N", 0.8006, 0.5458, 0.2911], ["O", 0.8201, 0.7072, 0.0911], ["Zr", 0.991, 0.2259, 0.2434], ["Zr", 0.7454, 0.3017, 0.7705], ["Zr", 0.56, 0.8311, 0.8079], ["N", 0.5857, 0.0693, 0.4298], ["O", 0.2964, 0.3389, 0.0289], ["O", 0.3365, 0.3166, 0.729], ["O", 0.7536, 0.8543, 0.8122], ["Zr", 0.7776, 0.6979, 0.7137], ["O", 0.8169, 0.3486, 0.4485], ["Zr", 0.7822, 0.1625, 0.0374], ["O", 0.3991, 0.1082, 0.6877], ["O", 0.4554, 0.0631, 0.1608], ["N", 0.5444, 0.5998, 0.1761], ["N", 0.9543, 0.9361, 0.9014], ["O", 0.548, 0.2652, 0.8587], ["Zr", 0.9241, 0.5564, 0.1297], ["Sc", 0.4678, 0.3066, 0.0343], ["O", 0.3869, 0.7799, 0.7889], ["Zr", 0.755, 0.1584, 0.4579], ["Zr", 0.2427, 0.4203, 0.6193], ["Zr", 0.4859, 0.4282, 0.771], ["N", 0.143, 0.1226, 0.2949], ["O", 0.6326, 0.2558, 0.1158], ["Zr", 0.9601, 0.3155, 0.5691], ["Zr", 0.3964, 0.7232, 0.24], ["O", 0.2248, 0.9706, 0.5499], ["Zr", 0.2652, 0.2663, 0.3549], ["O", 0.6256, 0.6467, 0.8242], ["O", 0.1417, 0.362, 0.2634], ["Zr", 0.0246, 0.3677, 0.8504], ["Zr", 0.2519, 0.6437, 0.8091], ["O", 0.7531, 0.481, 0.061], ["N", 0.1347, 0.5086, 0.7539], ["N", 0.2074, 0.988, 0.0649], ["Zr", 0.2132, 0.4725, 0.0849], ["Zr", 0.076, 0.0618, 0.9755], ["O", 0.6037, 0.356, 0.3626], ["N", 0.793, 0.1899, 0.6398], ["Sc", 0.5439, 0.0957, 0.8003], ["O", 0.5175, 0.4608, 0.9517], ["O", 0.9552, 0.1786, 0.4329], ["Zr", 0.8198, 0.0079, 0.697], ["Zr", 0.0164, 0.5811, 0.6425], ["Zr", 0.6221, 0.8942, 0.4493], ["Sc", 0.5315, 0.1775, 0.2806], ["Zr", 0.4643, 0.6704, 0.5536], ["Zr", 0.629, 0.5917, 0.0098], ["N", 0.4313, 0.8557, 0.5129], ["N", 0.6383, 0.4202, 0.6647], ["N", 0.9113, 0.8357, 0.6341], ["O", 0.1577, 0.775, 0.8906], ["Zr", 0.4101, 0.031, 0.53], ["O", 0.8326, 0.6155, 0.5559], ["N", 0.5546, 0.8279, 0.27], ["Zr", 0.0647, 0.8719, 0.7638], ["N", 0.5744, 0.589, 0.4306], ["N", 0.3128, 0.4225, 0.4385], ["O", 0.1214, 0.2148, 0.8843], ["O", 0.8536, 0.2978, 0.9224], ["Sc", 0.4629, 0.4683, 0.3181], ["O", 0.3795, 0.8142, 0.0892], ["O", 0.3135, 0.5488, 0.2253], ["O", 0.0588, 0.8969, 0.411], ["O", 0.1557, 0.7359, 0.6571], ["Zr", 0.2723, 0.012, 0.2258], ["O", 0.0822, 0.5847, 0.2078], ["O", 0.92, 0.3776, 0.1857], ["Zr", 0.296, 0.8975, 0.9314], ["O", 0.2735, 0.8522, 0.3023], ["O", 0.0476, 0.4706, 0.0006], ["O", 0.9182, 0.6486, 0.7942], ["O", 0.6202, 0.7623, 0.6114], ["O", 0.3134, 0.6632, 0.4258], ["N", 0.8996, 0.4122, 0.7103]]}, "run_times": ["r²SCAN and HSE06 on the channel's crystal in our DFT code (4 atoms): 11 s on 16 vCPUs (Intel Xeon).", "melt, quench and vibrations of the glass with PET-MAD, 6 runs (105 atoms): 1,073 to 1,722 s each on 4 vCPUs (AMD EPYC, Intel Xeon).", "r²SCAN relaxation of the glass in our DFT code, 6 runs (105 atoms): 240 to 597 s each on 16 vCPUs (Intel Xeon).", "levels of the glass in our DFT code, once with HSE06 and twice with dielectric-dependent PBE0, 6 runs (105 atoms): 336 to 486 s each on 16 vCPUs (Intel Xeon).", "melt and quench of the insulator on the channel with PET-MAD, 10 runs (284 atoms): 805 to 1,243 s each on 16 vCPUs (AMD EPYC, Intel Xeon).", "r²SCAN relaxation of the stack in our DFT code, 10 runs (374 atoms): 379 to 1,194 s each on 16 vCPUs (Intel Xeon)."]}